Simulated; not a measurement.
{"formula": "Ca2AgZn", "space_group": "Amm2", "property": "orbital make-up of the electronic states", "method": {"name": "r²SCAN, with Löwdin's projections of the states", "program": "our DFT code", "known_error": "In our tests on 61 crystals, our DFT code and VASP agreed within 0.05 eV on a centre and 1 point on a share nine times in ten, but another choice of orbitals often changes a share by 10 to 60% of itself, and typically moves a centre by 0.1 eV, or by 0.3 for an early metal's d and 0.7 for a metal's p."}, "notes": ["Our DFT code projects the states on free atoms' orbitals, made orthogonal by Löwdin's method, and our own script averages over energy, so counts and shares are approximate.", "A shell's centre is the mean energy of the middle 80% of its filled states, over all its element's atoms, and its marks are the means around their 10% and 90% points. Its count includes its share of the bonds, so a formally empty shell has one too.", "In our tests against measurement (in arXiv:1505.05245 and arXiv:2007.11150), r²SCAN put the d states of Zn and Cd 1.6 to 3.2 eV too high.", "Energies are from the Fermi level, and states are counted down to −12 eV, or −17 for Zn 3d. A shell may have gaps between its marks, so its centre is a mean and needn't be a level. Weight in a distant band can pull a mark far out, and the centre too.", "Densities of states are of both spins, and are converged to about 5%, except beside narrow peaks and in dips. Those at the Fermi level are averaged over about 0.1 eV, so beside a steep edge they take in its tail.", "The empty d shell of Ca is projected on for the shares, and not for the counts.", "The d shell of Ca is wide enough to take in part of the neighbours' states, so its weight at the Fermi level can be too high."], "caution": "Some of these results are doubtful; see the notes after them.", "values": {"filled_shells": {"Ag 4d": {"electrons_per_atom": 9.9, "centre_eV": -5.19, "lower_mark_eV": -5.6, "upper_mark_eV": -4.9}, "Zn 3d": {"electrons_per_atom": 10.0, "centre_eV": -7.42, "lower_mark_eV": -7.5, "upper_mark_eV": -7.4}}, "states_at_the_fermi_level_per_eV_per_atom": 0.63, "mean_states_per_eV_per_atom_in_ranges_from_the_fermi_level": {"−1.5 to 0 eV": 0.45, "−0.3 to 0 eV": 0.63, "0 to 0.3 eV": 0.66, "0 to 1.5 eV": 0.79}, "shares_at_the_fermi_level_percent": {"Ca 3d": 47, "Ag 4d": 1, "the rest": 52}, "states_at_the_fermi_level_per_eV_per_atom_of_its_element": {"Ca 3d": 0.59, "Ag 4d": 0.027, "Zn 3d": 0.005}}, "structure": {"cell": {"a": 4.481, "b": 4.196, "c": 11.301}, "sites": [["Ca", "2a", 0, 0, 0], ["Ca", "2b", 0.5, 0, 0.2881], ["Ag", "2a", 0, 0, 0.7096], ["Zn", "2b", 0.5, 0, 0.577]], "relaxed_in": "r²SCAN", "starting_structure": "a calculated one, made by putting other elements into a structure from the Materials Project or the Crystallography Open Database and relaxing it with the learned potential PET-OMat"}, "ground_state": {"method": "r²SCAN", "program": "our DFT code", "energy_above_hull_meV_per_atom": 10, "magnetic_order": "none"}, "notes_on_the_results": {"notes": ["Within 1.5 eV of the Fermi level the density of states, per eV and atom and averaged over about 0.1 eV, is highest (0.96) at +1.30 eV. Within 1.5 eV of the Fermi level it is lowest (0.22) at the lower end of that range.", "The rest of the states lies in shells that aren't named, such as most elements' outer s, or in no orbital, as between the atoms. At the Fermi level it is so large that the named shells are a poor description. Most metals' empty p shells aren't projected on, so their neighbours' counts and shares take in part of that weight."]}, "run_times": {"this_property": ["Our DFT code, r²SCAN single point with density of states, 2 runs (4 atoms, 648 k-points, 4,335-point k-mesh for the density of states): 23 to 24 s each on 16 vCPUs (AMD EPYC).", "Of these, the runs added for the analysis of the shells (methods run: r²SCAN) used 6.4 vCPU-minutes.", "Of these, the runs added for the analysis of the Fermi level (methods run: r²SCAN) used 6.1 vCPU-minutes.", "A calculation may also rest on runs that weren't added for it."]}}